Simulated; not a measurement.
{"formula": "La2NiPt3P4", "space_group": "P-4m2", "property": "band gap", "method": {"name": "HSE06, without phonons or spin–orbit coupling, but for the values that name the coupling", "program": "dft", "known_error": "In our tests HSE06 closed several narrow gaps, of up to 0.3 eV, and an optical one of 0.75 eV. A zero can also be false where the real crystal has a lower symmetry."}, "values": {"band_gap_eV": 0.0, "band_gap_with_spin_orbit_eV": 0.0}, "structure": {"cell": {"a": 4.3, "c": 9.474}, "sites": [["La", "2g", 0, 0.5, 0.2483], ["Ni", "1a", 0, 0, 0], ["Pt", "1b", 0.5, 0.5, 0], ["Pt", "2g", 0, 0.5, 0.6144], ["P", "1c", 0.5, 0.5, 0.5], ["P", "1d", 0, 0, 0.5], ["P", "2g", 0, 0.5, 0.8746]], "relaxed_in": "r²SCAN", "starting_structure": "a calculated one from the Alexandria database"}, "ground_state": {"method": "r²SCAN", "program": "dft", "energy_above_hull_meV_per_atom": 95, "band_gap_eV": 0.0, "band_gap_with_spin_orbit_eV": 0.0, "magnetic_order": "none"}, "notes_on_the_results": {"notes": ["When HSE06 is made self-consistent with spin–orbit coupling, there is still no gap."]}, "run_times": {"this_property": ["HSE06 single point with band energies (10 atoms, 147 k-points, bands at 10 k-points): 47 s on 16 vCPUs (AMD EPYC).", "r²SCAN+SOC single point with band energies (10 atoms, 144 k-points, with a search for the band edges over many further k-points): 16 s on 16 vCPUs (AMD EPYC).", "HSE06+SOC single point with band energies (10 atoms, 147 k-points, bands at 4 k-points): 3.8 min on 32 vCPUs (AMD EPYC).", "Together these used 2.3 vCPU-hours."]}}